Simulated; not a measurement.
{"formula": "SrCa3Ag", "space_group": "Cm", "property": "electric field gradients and quadrupole couplings", "method": {"name": "r²SCAN", "program": "dft", "known_error": "In our tests on 74 crystals, 83 quadrupole couplings of various elements lay typically 10% from the measured ones, and within 25% four times in five, though small ones can be far off."}, "notes": ["The gradients are for atoms at rest. Vzz is the tensor's principal value of largest size. A coupling is the size of eQVzz/h, for the isotope's tabulated quadrupole moment Q (Stone, IAEA, INDC(NDS)-0833, 2021). A site's number counts its element's sites in the structure's order."], "caution": "Some of these results are doubtful; see the notes after them.", "structure": {"cell": {"a": 13.733, "b": 4.204, "c": 14.385, "beta": 112.64}, "sites": [["Sr", "2a", 0, 0, 0], ["Sr", "2a", 0.1216, 0, 0.293], ["Ca", "2a", 0.1257, 0, 0.6231], ["Ca", "2a", 0.2409, 0, 0.9015], ["Ca", "2a", 0.4402, 0, 0.3894], ["Ca", "2a", 0.4671, 0, 0.756], ["Ca", "2a", 0.781, 0, 0.1478], ["Ca", "2a", 0.8036, 0, 0.5336], ["Ag", "2a", 0.4415, 0, 0.1473], ["Ag", "2a", 0.7942, 0, 0.7608]], "relaxed_in": "r²SCAN", "starting_structure": "a calculated one from the Alexandria database"}, "values": {"sites": {"Sr1": {"Vzz_1e21_V_per_m2": 0.54, "asymmetry": 0.71, "isotope": "87Sr", "quadrupole_coupling_size_MHz": 3.98, "highest_NQR_line_MHz": 0.636}, "Sr2": {"Vzz_1e21_V_per_m2": 1.9, "asymmetry": 0.68, "isotope": "87Sr", "quadrupole_coupling_size_MHz": 14.0, "highest_NQR_line_MHz": 2.25}, "Ca1": {"Vzz_1e21_V_per_m2": 0.92, "asymmetry": 0.34, "Vzz_axis": "at 79° to its shortest bond (to Ag)", "isotope": "43Ca", "quadrupole_coupling_size_MHz": 0.905, "highest_NQR_line_MHz": 0.192}, "Ca2": {"Vzz_1e21_V_per_m2": 0.52, "asymmetry": 0.51, "Vzz_axis": "at 79° to its shortest bond (to Ag)", "isotope": "43Ca", "quadrupole_coupling_size_MHz": 0.516, "highest_NQR_line_MHz": 0.108}, "Ca3": {"Vzz_1e21_V_per_m2": -0.6, "asymmetry": 0.9, "Vzz_axis": "towards a neighbouring Ag", "isotope": "43Ca", "quadrupole_coupling_size_MHz": 0.596, "highest_NQR_line_MHz": 0.117}, "Ca4": {"Vzz_1e21_V_per_m2": 1.77, "asymmetry": 0.24, "Vzz_axis": "at 88° to its shortest bond (to Ag)", "isotope": "43Ca", "quadrupole_coupling_size_MHz": 1.74, "highest_NQR_line_MHz": 0.372}, "Ca5": {"Vzz_1e21_V_per_m2": 1.13, "asymmetry": 0.76, "Vzz_axis": "at 88° to its shortest bond (to Ag)", "isotope": "43Ca", "quadrupole_coupling_size_MHz": 1.12, "highest_NQR_line_MHz": 0.224}, "Ca6": {"Vzz_1e21_V_per_m2": 0.47, "asymmetry": 0.95, "Vzz_axis": "at 73° to its shortest bond (to Ag)", "isotope": "43Ca", "quadrupole_coupling_size_MHz": 0.466, "highest_NQR_line_MHz": 0.09}, "Ag1": {"Vzz_1e21_V_per_m2": 4.59, "asymmetry": 0.82}, "Ag2": {"Vzz_1e21_V_per_m2": 1.66, "asymmetry": 0.62}}}, "ground_state": {"method": "r²SCAN", "program": "dft", "energy_above_hull_meV_per_atom": 22, "magnetic_order": "none"}, "notes_on_the_results": {"notes": ["At Sr1, Sr2, Ag1 and Ag2, a coarser mesh of k-points may change the gradient by up to a quarter, or by 0.04 × 10²¹ V/m² where it is small.", "Where the asymmetry is near 1, Vzz's sign and axis say little.", "The remaining notes are on the crystal's structure and ground state.", "No moments are counted, by the atomic spheres and the net moment, but the run that gives the ground state's energy is spin-polarised, which the real crystal may not be. Its spin density's absolute value adds up to 0.21 μB per atom. Other results here may be for a state without spin."]}, "run_times": {"this_property": ["r²SCAN single point with electric field gradients, 2 runs (10 atoms): 34 s (480 k-points) and 64 s (1,152 k-points) on 16 vCPUs (AMD EPYC)."]}}